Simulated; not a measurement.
{"formula": "YAl3", "space_group": "P6_3/mmc", "property": "plasma frequency and Fermi velocity", "method": {"name": "r²SCAN", "program": "The DFT code and BoltzTraP2 26.3.1", "known_error": "In our tests on 28 metals, its plasma frequencies missed the measured ones by 13% in the median and were mostly too high, most of all in the magnets Fe and FeSn, at 1.7 and 2.6 times the measured."}, "notes": ["BoltzTraP2 interpolated the bands from 384 irreducible k-points. The sums over the Fermi surface are at 300 K, without spin–orbit coupling. The plasma frequency is Drude's, unscreened. All electrons are taken to have one mean free path λ, which isn't calculated. Correlations that make electrons heavier are left out.", "The remaining notes are on the crystal's structure and ground state.", "A crystal with this formula and space group has been made, but this one began from another, predicted structure, and needn't have the same arrangement of atoms."], "structure": {"cell": {"a": 6.111, "c": 9.521}, "sites": [["Y", "2a", 0, 0, 0], ["Y", "2c", "1/3", "2/3", 0.25], ["Al", "6g", 0.5, 0, 0], ["Al", "6h", 0.8156, 0.6312, 0.25]], "relaxed_in": "r²SCAN", "starting_structure": "a guess, made by putting other elements into another crystal's structure, and relaxing or resizing it with learned potentials"}, "values": {"plasma_frequency_eV": 4.47, "rms_fermi_velocity_1e5_m_per_s": 7.72, "resistivity_times_mean_free_path_1e-16_ohm_m2": 20.4, "lowest_plasma_frequency_eV": 4.2, "highest_plasma_frequency_eV": 4.97, "resistivity_times_mean_free_path_along_best_axis_1e-16_ohm_m2": 18.0, "resistivity_times_mean_free_path_along_worst_axis_1e-16_ohm_m2": 21.9}, "ground_state": {"method": "r²SCAN", "program": "dft", "energy_above_hull_meV_per_atom": 15, "magnetic_order": "none"}, "notes_on_the_results": {"notes": ["The plasma frequency is 4.20 eV in the ab plane and 4.97 along c, with a root mean square of 4.47. On their own k-mesh, these sums have 0.25 states per eV and atom at the Fermi level.", "The resistivity times λ is 21.9 × 10⁻¹⁶ Ω m² in the ab plane and 18.0 along c, with a harmonic mean of 20.4.", "The remaining notes are on the crystal's structure and ground state.", "The crystal lies 15 meV per atom above another structure of this formula, one from the Materials Project in space group P6_3/mmc too but with its atoms arranged differently."]}, "run_times": {"this_property": ["r²SCAN single point with band energies, 7 runs (16 atoms, 196 k-points): from 8 s (bands at 64 k-points) to 29 s (bands at 384 k-points) on 16 vCPUs, summing to 1.8 min.", "BoltzTraP2, band interpolation and Boltzmann transport, 4 runs (16 atoms): from 6 s (5 bands, 30 irreducible k-points) to 9 s (6 bands, 384 irreducible k-points) on 4 vCPUs (AMD EPYC), summing to 27 s.", "Together these used 31 vCPU-minutes."]}}